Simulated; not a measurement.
{"material": "amorphous Al₅₁Si₄₉ oxynitride with 22% N", "nominal_atomic_percent": {"Al": 19.83, "N": 13.45, "O": 47.67, "Si": 19.05}, "how_its_cells_were_made": "The learned potential PET-MAD-S 1.6 cooled 6 melts of about 100 atoms (starting temperature 3700 to 4400 K) at 81 to 98 K/ps, with its pressure corrected to DFT's, to 45% of their starting temperature, and then to 300 K in a few ps. VASP, in r²SCAN+rVV10 without spin, then relaxed each glass's atoms and volume at 0 K. Springs kept the hot anions from pairing. So fast a quench leaves more disorder than a real glass has, and the composition may really crystallise or unmix.", "cell": "Number 6 of 6. One cell's values scatter about the glass's.", "atoms_in_the_cell": {"Al": 20, "N": 14, "O": 49, "Si": 20}, "structure": {"method": "A learned potential's quench, last relaxed in r²SCAN+rVV10 by our DFT code.", "cubic_cell_side_angstrom": 10.63, "positions_angstrom": {"Al": [[8.83, 2.26, 10.24], [3.52, 7.19, 1.86], [4.16, 2.74, 8.18], [2.22, 4.52, 1.31], [2.43, 8.68, 8.95], [8.13, 8.02, 0.81], [4.32, 4.71, 5.75], [6.35, 9.55, 6.37], [0.44, 4.75, 3.49], [4.47, 5.9, 9.93], [6.24, 0.85, 10.3], [9.39, 5.44, 6.07], [10.13, 2.34, 6.95], [9.75, 5.86, 1.25], [4.04, 8.57, 4.94], [2.2, 0.92, 7.21], [0.22, 6.51, 8.75], [4.87, 1.78, 5.64], [5.04, 7.42, 7.45], [4.87, 3.29, 0.17]], "N": [[7.17, 8.64, 2.26], [0.22, 8.62, 3.82], [8.1, 1.57, 3.53], [10.59, 8.44, 6.27], [10.17, 2.9, 8.92], [0.47, 5.91, 5.1], [6.43, 6.22, 9.19], [9.06, 5.96, 7.93], [4.84, 8.0, 0.88], [0.71, 8.15, 9.02], [8.05, 0.66, 10.03], [4.18, 1.97, 3.92], [4.01, 7.59, 9.0], [7.99, 3.92, 9.88]], "O": [[9.16, 5.38, 2.9], [3.89, 1.22, 6.99], [6.22, 8.8, 4.74], [2.61, 0.71, 2.05], [0.09, 0.97, 2.56], [7.26, 10.25, 7.66], [2.56, 7.67, 5.28], [1.9, 7.58, 2.2], [5.04, 3.31, 6.6], [1.62, 3.74, 10.55], [2.15, 4.03, 3.14], [6.34, 0.73, 5.53], [4.67, 8.98, 6.62], [6.27, 2.03, 1.13], [4.72, 6.23, 6.33], [1.85, 9.88, 7.68], [8.02, 6.22, 0.67], [6.74, 6.35, 3.56], [8.2, 8.4, 9.52], [8.74, 10.28, 5.16], [8.89, 2.57, 1.48], [5.71, 4.81, 0.55], [1.37, 5.68, 7.78], [8.07, 4.83, 5.2], [2.29, 2.17, 8.57], [3.43, 10.14, 4.42], [9.84, 7.68, 1.4], [0.72, 9.64, 1.17], [10.3, 3.22, 3.81], [4.15, 4.22, 9.29], [3.15, 9.74, 10.12], [9.79, 10.23, 8.21], [6.97, 3.9, 2.86], [5.79, 9.85, 9.97], [10.5, 4.03, 6.52], [8.55, 7.74, 4.7], [5.02, 10.41, 2.34], [8.57, 2.02, 6.28], [0.8, 1.29, 0.02], [4.46, 7.93, 3.25], [0.77, 1.35, 6.42], [10.24, 5.48, 10.1], [5.1, 1.98, 9.57], [0.66, 5.29, 1.82], [2.62, 4.19, 6.01], [4.51, 4.6, 4.01], [6.89, 7.8, 7.2], [3.78, 3.35, 1.56], [3.28, 5.84, 0.75]], "Si": [[7.92, 1.07, 5.17], [7.73, 5.1, 3.66], [9.35, 4.5, 9.08], [9.62, 8.96, 4.96], [4.52, 8.88, 10.14], [1.16, 0.52, 1.42], [7.19, 7.88, 3.82], [9.66, 2.07, 2.96], [5.45, 8.85, 2.19], [1.14, 2.56, 9.66], [1.29, 4.94, 6.37], [7.33, 2.46, 2.28], [3.71, 3.45, 3.24], [1.01, 7.63, 5.07], [0.54, 8.39, 2.17], [7.65, 7.06, 8.41], [7.04, 5.23, 10.4], [0.32, 9.19, 7.76], [8.29, 10.11, 8.85], [3.77, 0.48, 3.2]]}}, "density": {"method": "The volume that VASP's r²SCAN+rVV10 gave after the learned potential's quench.", "known_error": "It was 4% from the measured density (root mean square) in 45 oxide glasses and dense films.", "g_per_cm3": 2.88}, "thermal_conductivity": {"method": "Calculated by the harmonic theory of Allen and Feldman, in r²SCAN+rVV10 without spin, by our plane-wave PAW DFT code. That relaxed the cell's atoms again at its volume, to 0.003 eV/Å, and found its force constants by perturbation theory, at 500 eV and Γ. They were interpolated to 4×4×4 wavevectors, with the long-ranged forces of the Born charges. A mode's diffusivity sums its couplings to the others by the heat flux, and we gave that sum's delta function a Gaussian's standard deviation of 1.5 meV, which is four spacings of the lower half of the modes. The modes have Bose–Einstein statistics, and the structure is frozen at every temperature. Anharmonicity, the long free paths of sound waves, any electrons' heat and a film's interfaces are left out.", "known_error": "It usually reads low, and it failed its check on films. For about 55 bulk oxide glasses at room temperature, it gave a median 0.8 of the measured value, and 0.65 to 1.1 for eight in ten. About a quarter of those were measured as diffusivities, which we multiplied by our own heat capacities. For 19 oxide and nitride films the median was 0.8 too, but that range was 0.5 to 1.6, and it predicted the changes between one laboratory's films no better than assuming none. In–Zn and In–Ga–Zn oxides read 0.45 to 0.75, and no oxide of Hf or Zr could be checked. Other temperatures are nearly unchecked, and the cold values can be much lower still, as Si₃N₄'s was at 100 K.", "at_300_k_w_per_m_k": 1.16, "along_x_y_and_z_at_300_k_w_per_m_k": [1.19, 1.15, 1.14], "by_temperature_w_per_m_k": {"100 K": 0.475, "150 K": 0.73, "200 K": 0.919, "250 K": 1.06, "300 K": 1.16, "400 K": 1.3, "500 K": 1.38, "600 K": 1.43}}, "dielectric_response": {"method": "Perturbation theory in r²SCAN+rVV10 by our DFT code, on a shifted 2×2×2 mesh, with the ions' part from the harmonic modes at Γ. One soft mode can dominate that part in a cell.", "known_error": "These weren't themselves checked against measurements. In 356 oxide cells both constants were a median 2% above those of a method in VASP, whose static constant erred by about 25% against measured oxides. That one was 1.6 to 1.8 times too high for five of nine films with much La or Zr, and only 0.4 to 0.6 of the four highest measured constants, those of Nb₂O₅, SrTa₂O₆, LaLuO₃ and a bismuth borate.", "electronic_dielectric_constant": 2.9, "static_dielectric_constant": 7.12, "mean_born_charges_e": {"Al": 2.78, "N": -2.11, "O": -1.81, "Si": 3.12}}, "run_times": ["r²SCAN+rVV10 relaxation, perturbation theory with a field and Allen–Feldman sums in our DFT code (103 atoms): 405 s on 16 vCPUs (AMD EPYC)."]}